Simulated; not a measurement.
{"formula": "SrMnCoP2", "space_group": "I-4m2", "property": "magnetocrystalline anisotropy and orbital moments", "method": {"name": "r²SCAN with spin–orbit coupling, in the projected form, by second variation, summed by tetrahedra", "program": "dft", "known_error": "On 20 ferromagnetic metals in our tests, given their measured structures and orders, it had the measured easy direction for 16 and the anisotropy constant within a factor of two for 10, but another order can reverse its sign. r²SCAN has no unique form for spins that can tilt. On 60 random magnets with small cells, in the DFT code but with smearing, older PAW data and coarser k-meshes, the spin–orbit part in its multicollinear form, which we trust less, differed from the projected form's by a median of 21%, and had the other sign for 6. In the projected form, second variation came within 10% of self-consistent runs for 56 of the 58 of those that had both."}, "notes": ["In the calculated order, spins are opposed in all of the Co–Mn pairs at 2.71 Å and in none of the Co–Co pairs at 3.83 Å. The real crystal's pattern can be another.", "The anisotropy field is 2K/M, the magnetic hardness is √(K/μ₀M²), and the bound on the energy product is for a coercivity as large as that field.", "The anisotropy is for 0 K, and includes the dipolar energy. We haven't tested the orbital moments against measurements.", "The remaining notes are on the crystal's structure and ground state.", "r²SCAN puts the magnetic metals Cr, Fe and Co too low in energy beside many of their compounds, so one that has been made can seem unstable, most of all where that element is among its competing phases.", "r²SCAN can give a metal moments that are too large, or that the real one lacks, and can choose the wrong order."], "values": {"anisotropy_constant_MJ_per_m3": 0.25, "anisotropy_energy_meV_per_magnetic_atom": 0.068, "easy_axis": "c", "direction_is_clear_of_the_k_point_error": true, "anisotropy_field_T": 2.4, "magnetic_hardness_parameter": 2.19, "bound_on_the_energy_product_kJ_per_m3": 13, "spin_magnetisation_T": 0.25, "orbital_moments_μB": {"spins along c": {"Sr": -0.003, "Mn": 0.007, "Co": 0.068}, "spins along a": {"Sr": -0.002, "Mn": 0.016, "Co": 0.06}}}, "structure": {"cell": {"a": 3.832, "c": 12.074}, "sites": [["Sr", "2a", 0, 0, 0], ["Mn", "2c", 0, 0.5, 0.25], ["Co", "2d", 0, 0.5, 0.75], ["P", "4e", 0, 0, 0.3548]], "relaxed_in": "r²SCAN", "starting_structure": "a calculated one from the Open Quantum Materials Database"}, "ground_state": {"method": "r²SCAN", "program": "dft", "energy_above_hull_meV_per_atom": 62, "magnetic_order": "ferrimagnetic"}, "notes_on_the_results": {"notes": ["Spin–orbit coupling is added to the collinear state by second variation. In r²SCAN the spin moments within atomic spheres are Mn 3.04, Co −1.32, P −0.07 μB. The magnetic atoms are taken to be those of Mn and Co.", "The easy axis is c. Spins at right angles to it, along a, cost 0.068 meV per magnetic atom more, so K = 0.248 MJ/m³, to within about 0.007 from the k-points and how they are summed.", "In meV per magnetic atom, the energy along a less that along c is made of +0.048 from spin–orbit coupling in second variation with smearing, +0.002 from removing the smearing and +0.018 from the dipolar fields between the atoms (without a sample's shape). Half the change in each element's spin–orbit energy is Sr +0.008, Mn +0.106, Co −0.059, P −0.006. That splits what two elements cause together equally between them, and would add up to the first part if second order were exact.", "Orbital moments are means over a site's atoms, projected on orthogonalised (Löwdin) atomic orbitals, in second variation, and positive where parallel to the atom's spin.", "The dipolar part is summed over the spin density of the run without spin–orbit coupling. It leaves out each atom's field on itself, taking an atom to be all the points that lie nearest to it. With touching spheres as the atoms, it would be +0.020 meV per magnetic atom, in place of +0.018.", "In its projected form, r²SCAN sees the spin density only along the direction that is being tested, so a tilt of the spins away from that direction has no exchange field.", "The finest k-mesh has 4,096 points. The directions' energies are summed on it by tetrahedra, which have no smearing but converge more slowly with the k-mesh. The density, the spin and orbital moments and the elements' shares have a Gaussian smearing of 0.1 eV. The PAW data and the cutoff, of 561 eV, are the defaults of the DFT code."]}, "run_times": {"this_property": ["r²SCAN single point (5 atoms, 512 k-points, spin-polarised): 38 s on 4 vCPUs (Intel Xeon).", "NumPy and SciPy, dipolar sum over the spin density: 5 s on 4 vCPUs (Intel Xeon).", "r²SCAN single point with force-theorem magnetic anisotropy, continued from the converged state, 2 runs (5 atoms, 512 k-points, spin-polarised): 1.7 min and 5.1 min (4,096-point k-mesh for the non-self-consistent bands) on 4 vCPUs (Intel Xeon).", "Together these used 30 vCPU-minutes."]}}